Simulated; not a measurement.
{"formula": "Zn2(BO3)Cl", "space_group": "R-3c", "property": "electric field gradients and quadrupole couplings", "method": {"name": "r²SCAN", "program": "dft", "known_error": "In our tests on 74 crystals, 83 quadrupole couplings of various elements lay typically 10% from the measured ones, and within 25% four times in five, though small ones can be far off."}, "notes": ["The gradients are for atoms at rest. Vzz is the tensor's principal value of largest size. A coupling is the size of eQVzz/h, for the isotope's tabulated quadrupole moment Q (Stone, IAEA, INDC(NDS)-0833, 2021).", "The remaining notes are on the crystal's structure and ground state.", "The gap in r²SCAN is typically 20 to 30% too narrow, by our tests."], "caution": "Some of these results are doubtful; see the notes after them.", "values": {"sites": {"Zn": {"Vzz_1e21_V_per_m2": 3.42, "asymmetry": 0.0, "isotope": "67Zn", "quadrupole_coupling_size_MHz": 10.1, "highest_NQR_line_MHz": 3.03}, "B": {"Vzz_1e21_V_per_m2": 2.54, "asymmetry": 0.0, "isotope": "11B", "quadrupole_coupling_size_MHz": 2.5, "highest_NQR_line_MHz": 1.25}, "O": {"Vzz_1e21_V_per_m2": -6.45, "asymmetry": 0.9, "isotope": "17O", "quadrupole_coupling_size_MHz": 3.99, "highest_NQR_line_MHz": 1.07}, "Cl": {"Vzz_1e21_V_per_m2": 17.4, "asymmetry": 0.0, "Vzz_axis": "along c (towards a neighbouring Zn)", "isotope": "35Cl", "quadrupole_coupling_size_MHz": 34.3, "highest_NQR_line_MHz": 17.2}}}, "structure": {"cell": {"a": 4.979, "c": 35.329}, "sites": [["Zn", "12c", 0, 0, 0.0646], ["B", "6a", 0, 0, 0.25], ["O", "18e", 0.2758, 0, 0.25], ["Cl", "6b", 0, 0, 0]], "relaxed_in": "r²SCAN", "starting_structure": "a calculated one, made by putting other elements into a structure from the Materials Project or the Crystallography Open Database and relaxing it with the learned potential PET-OMat"}, "ground_state": {"method": "r²SCAN", "program": "dft", "energy_above_hull_meV_per_atom": 14, "magnetic_order": "none"}, "notes_on_the_results": {"notes": ["By Löwdin's projections, Cl's p orbital along the axis of Vzz holds 1.77 electrons, and the two across it 1.98 each on average. These counts move charge from anions to cations, so they compare only between sites with like neighbours, and to about 0.03 electron. In our tests such counts followed large changes of a gradient, but not always those of about 10%.", "Where the asymmetry is near 1, Vzz's sign and axis say little."]}, "run_times": {"this_property": ["r²SCAN single point with electric field gradients (14 atoms, 200 k-points): 8 s on 4 vCPUs (AMD EPYC).", "r²SCAN single point (14 atoms, 200 k-points): 11 s on 4 vCPUs (AMD EPYC).", "Together these used 76 vCPU-seconds."]}}